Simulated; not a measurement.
{"formula": "La6CoIn2N", "space_group": "P-1", "property": "orbital make-up of the electronic states", "method": {"name": "r²SCAN, with Löwdin's projections of the states", "program": "our DFT code", "known_error": "In our tests on 61 crystals, our DFT code and VASP agreed within 0.05 eV on a centre and 1 point on a share nine times in ten, but another choice of orbitals often changes a share by 10 to 60% of itself, and typically moves a centre by 0.1 eV, or by 0.3 for an early metal's d and 0.7 for a metal's p."}, "notes": ["Our DFT code projects the states on free atoms' orbitals, made orthogonal by Löwdin's method, and our own script averages over energy, so counts and shares are approximate.", "A shell's centre is the mean energy of the middle 80% of its filled states, over all its element's atoms, and its marks are the means around their 10% and 90% points. Its count includes its share of the bonds, so a formally empty shell has one too.", "What a shell has below the lowest energy that is counted, as in the 2s bands of N, O and F, is left out, so its count can be short.", "Energies are from the Fermi level, and states are counted down to −12 eV, or −17 for In 5s. A shell may have gaps between its marks, so its centre is a mean and needn't be a level. Weight in a distant band can pull a mark far out, and the centre too.", "Densities of states are of both spins, and are converged to about 5%, except beside narrow peaks and in dips. Those at the Fermi level are averaged over about 0.1 eV, so beside a steep edge they take in its tail.", "The rest of the states lies in shells that aren't named, such as most elements' outer s, or in no orbital, as between the atoms. Most metals' empty p shells aren't projected on, so their neighbours' counts and shares take in part of that weight.", "The d shell of La is wide enough to take in part of the neighbours' states, so its weight in the filled states and at the Fermi level can be too high.", "The f shell of La is empty in the free atom, so its count is mixed in from other states, and its weight in the filled states and at the Fermi level depends much on the projection.", "These states are calculated without spin–orbit coupling, which would split In 5p."], "values": {"filled_shells": {"La 5d": {"electrons_per_atom": 2.0, "centre_eV": -1.63, "lower_mark_eV": -4.1, "upper_mark_eV": -0.3}, "La 4f": {"electrons_per_atom": 0.2, "centre_eV": -1.44, "lower_mark_eV": -3.2, "upper_mark_eV": -0.2}, "Co 3d": {"electrons_per_atom": 7.9, "centre_eV": -1.95, "lower_mark_eV": -2.5, "upper_mark_eV": -1.3}, "In 5s": {"electrons_per_atom": 1.3, "centre_eV": -5.04, "lower_mark_eV": -5.4, "upper_mark_eV": -4.4}, "In 5p": {"electrons_per_atom": 2.3, "centre_eV": -1.04, "lower_mark_eV": -1.9, "upper_mark_eV": -0.3}, "N 2p": {"electrons_per_atom": 3.9, "centre_eV": -3.36, "lower_mark_eV": -3.9, "upper_mark_eV": -1.4}}, "states_at_the_fermi_level_per_eV_per_atom": 0.53, "mean_states_per_eV_per_atom_in_ranges_from_the_fermi_level": {"−1.5 to 0 eV": 0.93, "−0.3 to 0 eV": 0.67, "0 to 0.3 eV": 0.62, "0 to 1.5 eV": 0.97}, "shares_at_the_fermi_level_percent": {"La 5d": 65, "In 5p": 14, "La 4f": 8, "N 2p": 3, "Co 3d": 3, "the rest": 7}, "states_at_the_fermi_level_per_eV_per_atom_of_its_element": {"La 5d": 0.58, "La 4f": 0.068, "Co 3d": 0.14, "In 5s": 0.008, "In 5p": 0.38, "N 2p": 0.15}}, "structure": {"cell": {"a": 7.307, "b": 7.309, "c": 7.546, "alpha": 119.34, "beta": 118.82, "gamma": 89.94}, "sites": [["La", "2i", 0.2066, 0.7125, 0.9785], ["La", "2i", 0.272, 0.2504, 0.5444], ["La", "2i", 0.2868, 0.228, 0.0207], ["Co", "1a", 0, 0, 0], ["In", "2i", 0.2514, 0.7476, 0.5001], ["N", "1e", 0.5, 0.5, 0]], "relaxed_in": "r²SCAN", "starting_structure": "a calculated one from the Alexandria database"}, "ground_state": {"method": "r²SCAN", "program": "our DFT code", "energy_above_hull_meV_per_atom": 108, "magnetic_order": "none"}, "notes_on_the_results": {"notes": ["Within 1.5 eV of the Fermi level the density of states, per eV and atom and averaged over about 0.1 eV, is highest (1.35) at −1.30 eV. It stays above half of that from −2.23 to −0.12 eV, which reaches beyond those 1.5 eV. Within 1.5 eV of the Fermi level it is lowest (0.53) at −0.05 eV."]}, "run_times": {"this_property": ["Our DFT code, r²SCAN single point with density of states (10 atoms, 252 k-points, 1,452-point k-mesh for the density of states): 3.0 min on 16 vCPUs (Intel Xeon)."]}}